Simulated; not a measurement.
{"material": "amorphous Si₅₄Mg₄₀B₆ oxide", "nominal_atomic_percent": {"B": 2.33, "Mg": 15.56, "O": 61.09, "Si": 21.01}, "how_its_cells_were_made": "The learned potential PET-MAD-S 1.6 cooled 6 melts of about 99 atoms (starting temperature 4100 to 4500 K) at 110 to 120 K/ps, with its pressure corrected to DFT's, to 45% of their starting temperature, and then to 300 K in a few ps. VASP, in r²SCAN+rVV10 without spin, then relaxed each glass's atoms and volume at 0 K. Springs kept the hot anions from pairing. So fast a quench leaves more disorder than a real glass has, and the composition may really crystallise or unmix.", "cells": 6, "density": {"method": "The volume that VASP's r²SCAN+rVV10 gave after the learned potential's quench.", "known_error": "It was 4% from the measured density (root mean square) in 45 oxide glasses and dense films.", "g_per_cm3": 2.57}, "thermal_conductivity": {"method": "Calculated by the harmonic theory of Allen and Feldman, in r²SCAN+rVV10 without spin, by our plane-wave PAW DFT code. That relaxed each cell's atoms again at its volume, to 0.003 eV/Å, and found its force constants by perturbation theory, at 500 eV and Γ. They were interpolated to 4×4×4 wavevectors, with the long-ranged forces of the Born charges. A mode's diffusivity sums its couplings to the others by the heat flux, and we gave that sum's delta function a Gaussian's standard deviation of 1.4 to 1.5 meV, which is four spacings of the lower half of the modes. The modes have Bose–Einstein statistics, and the structure is frozen at every temperature. Anharmonicity, the long free paths of sound waves, any electrons' heat and a film's interfaces are left out.", "known_error": "It usually reads low, and it failed its check on films. For about 55 bulk oxide glasses at room temperature, it gave a median 0.8 of the measured value, and 0.65 to 1.1 for eight in ten. About a quarter of those were measured as diffusivities, which we multiplied by our own heat capacities. For 19 oxide and nitride films the median was 0.8 too, but that range was 0.5 to 1.6, and it predicted the changes between one laboratory's films no better than assuming none. In–Zn and In–Ga–Zn oxides read 0.45 to 0.75, and no oxide of Hf or Zr could be checked. Other temperatures are nearly unchecked, and the cold values can be much lower still, as Si₃N₄'s was at 100 K.", "numerical_tests": "In tests on three to fourteen oxide cells each, other k-points, a higher cutoff or HSE06 moved the value at 300 K by under 2%. Twice the atoms moved Al₂O₃'s by 2%, and SiO₂'s by −1 ± 8%. VASP's force constants, with our own sum, agreed within 3% in two cells.", "at_300_k_w_per_m_k": 0.968, "its_standard_error_over_the_cells": 0.01, "by_cell_at_300_k_w_per_m_k": {"1": 1.02, "2": 0.953, "3": 0.949, "4": 0.976, "5": 0.961, "6": 0.95}, "thermal_diffusivity_at_300_k_mm2_per_s": 0.471, "by_temperature_w_per_m_k": {"100 K": 0.469, "150 K": 0.669, "200 K": 0.806, "250 K": 0.9, "300 K": 0.968, "400 K": 1.06, "500 K": 1.11, "600 K": 1.15}}, "minimum_thermal_conductivity": {"method": "Cahill and Pohl's formula, for comparison, with the speeds of sound from Voigt's averages of VASP's r²SCAN+rVV10 elastic constants. For those a learned potential proposed how the ions follow a strain.", "known_error": "For about 75 oxides and nitrides, the value at 300 K was a median 1.0 times the measured one, and 0.7 to 1.6 for eight in ten. Such cells' Young's moduli average about a fifth under the measured ones, so the speeds are probably a tenth low.", "longitudinal_and_transverse_speeds_km_per_s": [6.06, 3.52], "at_300_k_w_per_m_k": 1.1, "at_high_temperature_w_per_m_k": 1.3}, "thermodynamics": {"method": "Our harmonic sums over the same r²SCAN+rVV10 modes of our DFT code, at constant volume.", "known_error": "They weren't checked against measurements. They leave out anharmonicity, expansion, the glass transition and the configurational entropy.", "heat_capacity_j_per_g_k": {"100 K": 0.282, "150 K": 0.453, "200 K": 0.595, "250 K": 0.708, "300 K": 0.801, "400 K": 0.935, "500 K": 1.02, "600 K": 1.08}, "vibrational_entropy_at_300_k_j_per_k_and_mole_of_atoms": 14.8, "zero_point_energy_mev_per_atom": 95.6}, "vibrations": {"method": "Our sums over the same harmonic r²SCAN+rVV10 modes and Allen–Feldman diffusivities of our DFT code, with the cells pooled. A participation ratio is 1 where all atoms share a mode's energy equally.", "known_error": "They weren't checked against measurements. In four cells of various glasses, VASP's wavenumbers agreed within about 5 cm⁻¹ (root mean square). So small a cell describes the lowest band poorly, and overstates a localised mode's participation ratio.", "columns": ["per cent of the modes", "their mean diffusivity in mm²/s", "per cent of the conductivity at 300 K", "their mean participation ratio at Γ", "per cent of the infrared intensity at Γ, by the Born charges of every cell"], "by_wavenumber_per_cm": {"0 to 100": [5.1, 0.898, 15.1, 0.45, 0.3], "100 to 200": [12.8, 0.677, 27.8, 0.48, 1.6], "200 to 300": [14.2, 0.528, 22.4, 0.44, 3.8], "300 to 400": [13.7, 0.43, 15.7, 0.45, 6.7], "400 to 500": [12.7, 0.343, 10.1, 0.46, 11.9], "500 to 600": [9.2, 0.254, 4.6, 0.37, 7.6], "600 to 700": [5.0, 0.16, 1.3, 0.25, 3.9], "700 to 800": [4.9, 0.154, 1.0, 0.22, 4.6], "800 to 900": [3.5, 0.08, 0.3, 0.11, 7.9], "900 to 1000": [5.8, 0.124, 0.5, 0.12, 16.9], "1000 to 1100": [7.2, 0.195, 0.8, 0.17, 18.9], "1100 to 1200": [4.1, 0.205, 0.4, 0.12, 8.6], "1200 to 1300": [0.8, 0.111, 0.0, 0.03, 2.7], "1300 to 1400": [0.3, 0.086, 0.0, 0.03, 1.6], "1400 to 1500": [0.6, 0.085, 0.0, 0.03, 2.5], "1500 to 1600": [0.1, 0.017, 0.0, 0.02, 0.5]}}, "dielectric_response": {"method": "Perturbation theory in r²SCAN+rVV10 by our DFT code, on a shifted 2×2×2 mesh, with the ions' part from the harmonic modes at Γ. One soft mode can dominate that part in a cell, so these are medians over every cell.", "known_error": "These weren't themselves checked against measurements. In 356 oxide cells both constants were a median 2% above those of a method in VASP, whose static constant erred by about 25% against measured oxides. That one was 1.6 to 1.8 times too high for five of nine films with much La or Zr, and only 0.4 to 0.6 of the four highest measured constants, those of Nb₂O₅, SrTa₂O₆, LaLuO₃ and a bismuth borate.", "electronic_dielectric_constant": 2.42, "static_dielectric_constant": 6.09, "mean_born_charges_e": {"B": 2.07, "Mg": 2.02, "O": -1.66, "Si": 3.09}}, "run_times": ["r²SCAN+rVV10 relaxation, perturbation theory with a field and Allen–Feldman sums in our DFT code, 6 runs (98 to 100 atoms): 368 to 472 s each on 16 vCPUs (AMD EPYC)."]}